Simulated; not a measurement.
{"material": "NbSi₂ on BeTe(001)", "family": "semiconductors under one contact", "design": {"semiconductor": "BeTe", "face": "(001)", "contact": "NbSi2"}, "name": "NbSi₂ on BeTe(001)", "semiconductor": "BeTe", "semiconductor_face": "(001)", "contact": "NbSi2", "contact_structure": "CrSi₂ type", "contact_space_group": "P6_222", "spin": "none, so any magnetic order is left out", "terminating_element": null, "segregated_element": null, "method": "Periodic cells of alternating semiconductor and contact, each with two interfaces and its own orientation of the contact, which takes the strain. The learned potential PET-MAD chose each cell's endings and arrangement. Our DFT code then relaxed all but the semiconductor's middle in r²SCAN (PAW, 480 eV). A barrier joins r²SCAN's Fermi level to the bulk's HSE06 band edges through the electrostatic potential in that middle, with spin–orbit coupling in the valence edge. It and the interface energy are means of the cell's two interfaces. The interface energy is against the bulk semiconductor and the strained contact, whose strain energy is the learned potential's, at the chemical potentials given, which are in the middle of any range that is left free, and against the pure element for any added atoms. That with no reservoir has each cell at the potentials that favour it least, of those that the two crystals allow. A relaxation has settled once its forces are under 0.12 eV/Å and the next step promises under 0.03 eV, or once they are under 0.35 eV/Å and two steps have gained under 0.03 eV.", "check_against_measurements": {"summary": "The calculated electron barriers were compared with 84 published values, for cleanly laid metals and a few silicides on 16 semiconductors, and their difference between two semiconductors under one contact was 0.42 eV off (root mean square), or 0.38 eV without two partly finished cases. Diamond, SiC, GaN and ZnO were then set aside, as their barriers had been 0.6 to 1.2 eV off in separate checks of changing the contact, and on the other eleven it was 0.30 eV off, against 0.58 eV for predicting none, with barriers that were 0.16 eV too low on average, and nearly 0.4 eV on ZnS, ZnTe and CdTe. The difference between two contacts on one III–V crystal was worse than predicting none, and so was that between two nitrides or other such compounds on Si or Ge. On Ge, counting a later comparison, six of the seven contacts that were calculated under 0.35 eV measure 0.49 to 0.60. The ordered alloys, InAs, GaSb, AlSb, AlP, BP, BAs, BeTe, CdSe, the polar faces of CdS, compound contacts on any of these but Si and Ge, hole barriers, interface energies and the effect of changing the face are unchecked.", "properties": {"electron barrier": {"bar": "missed, with an error in a change of 0.42 eV, against a bar of 0.40 and 1.50 for predicting no change, once two partly finished cases are counted", "least_change_taken_as_resolved": "0.45 eV"}}, "failed": {"a barrier's change between two contacts on one III–V crystal": "an error in a change of 0.22 eV, against a bar of 0.40 and 0.17 for predicting no change", "a barrier's change between two nitrides or other such compounds on Si or Ge": "an error in a change of 0.36 eV, against a bar of 0.40 and 0.26 for predicting no change"}}, "notes": ["every interface is clean and at 0 K; the search lets the outer 3 to 4 Å of each crystal mix, which for a reactive metal can take up most or all of the contact, as that may be only 11 Å thick", "the search is short and can miss the lowest arrangement, and the barriers have no image lowering or band bending", "the k-mesh is shifted to leave out the zone's centre, so states at a band's very edge aren't sampled; a negative barrier means that the Fermi level lies in the band, and its size is rough", "VASP supplied the band edges' small steps from the k-mesh to the true extrema, and the spin–orbit shift"], "caution": "Some of these results are doubtful; see the notes after them.", "electron_barrier_eV": 1.96, "hole_barrier_eV": 0.45, "hse06_band_gap_eV": 2.41, "interface_energy_J_per_m2": 1.48, "interface_energy_with_no_reservoir_J_per_m2": 1.98, "values_are": "means over the cells", "cells_without_a_result": 0, "barrier_standard_error_eV": 0.22, "barrier_standard_error_is": "from these cells' scatter", "chemical_potentials_against_the_elements_eV": {"Be": -0.47, "Te": -0.47, "Nb": -0.8, "Si": -0.4}, "cells": [{"contact_face": "(10-10)", "contact_strains_percent": [3.6, -2.1], "area_angstrom2": 96.1, "formula": "Be47Nb33Si55Te54", "electron_barrier_eV": 2.24, "hole_barrier_eV": 0.17, "interface_energy_J_per_m2": 1.33, "rough_electron_barriers_at_the_semiconductors_upper_and_lower_faces_from_the_field_in_its_middle_eV": [2.32, 2.16], "k_mesh": [4, 2, 1], "largest_force_eV_per_angstrom": 0.047, "relaxation_settled": true, "thickest_mixed_layer_angstrom": 0.0, "contact_atoms": 88, "contact_atoms_over_3.6_angstrom_from_the_semiconductors": 58, "structure_from_the_learned_potential": {"lattice_angstrom": [[8.005, 0.0, 0.0], [0.0, 12.007, 0.0], [-2.657, -1.821, 39.038]], "species": ["Si", "Si", "Si", "Si", "Si", "Si", "Nb", "Nb", "Nb", "Si", "Si", "Si", "Si", "Si", "Si", "Si", "Si", "Si", "Nb", "Nb", "Nb", "Nb", "Nb", "Nb", "Be", "Te", "Te", "Te", "Te", "Te", "Te", "Be", "Be", "Be", "Be", "Be", "Te", "Te", "Te", "Te", "Te", "Te", "Be", "Be", "Be", "Be", "Be", "Be", "Te", "Te", "Te", "Te", "Te", "Te", "Be", "Be", "Be", "Be", "Be", "Be", "Te", "Te", "Te", "Te", "Te", "Te", "Be", "Be", "Be", "Be", "Be", "Be", "Te", "Te", "Te", "Te", "Te", "Te", "Be", "Be", "Be", "Be", "Be", "Be", "Te", "Te", "Te", "Te", "Te", "Te", "Be", "Be", "Be", "Be", "Be", "Be", "Te", "Te", "Te", "Te", "Te", "Te", "Be", "Be", "Be", "Be", "Be", "Be", "Te", "Te", "Te", "Te", "Te", "Te", "Be", "Be", "Be", "Be", "Te", "Te", "Te", "Te", "Te", "Te", "Be", "Si", "Nb", "Nb", "Nb", "Nb", "Nb", "Nb", "Si", "Si", "Si", "Si", "Si", "Si", "Si", "Si", "Si", "Nb", "Nb", "Nb", "Si", "Si", "Si", "Si", "Si", "Si", "Si", "Si", "Si", "Nb", "Nb", "Nb", "Nb", "Nb", "Nb", "Si", "Si", "Si", "Si", "Si", "Si", "Si", "Si", "Si", "Nb", "Nb", "Nb", "Si", "Si", "Si", "Si", "Si", "Si", "Si", "Si", "Si", "Nb", "Nb", "Nb", "Nb", "Nb", "Nb", "Si", "Si", "Si"], "cartesian_positions_angstrom": [[3.88, 0.267, -16.011], [4.173, 3.733, -15.994], [6.54, 8.27, -15.995], [6.869, 11.738, -15.987], [1.521, 7.737, -15.983], [1.188, 4.264, -15.97], [4.026, 8.002, -15.367], [1.393, 12.005, -15.345], [6.671, 3.999, -15.33], [5.14, 10.335, -14.744], [0.284, 9.69, -14.697], [7.801, 6.335, -14.691], [2.902, 5.676, -14.684], [5.576, 1.682, -14.594], [2.466, 2.317, -14.603], [8.026, 1.984, -14.133], [5.37, 6.044, -14.046], [2.698, 9.964, -14.031], [3.896, 0.248, -13.338], [4.125, 3.762, -13.314], [1.166, 4.327, -13.299], [6.854, 11.6, -13.3], [6.597, 8.394, -13.301], [1.487, 7.663, -13.259], [4.078, 7.997, -12.798], [4.784, 10.094, -11.586], [0.362, 9.864, -11.491], [7.817, 6.085, -11.4], [0.02, 1.965, -11.404], [3.64, 5.99, -11.362], [3.992, 1.991, -11.116], [5.816, 6.059, -9.891], [6.073, 2.033, -9.882], [6.453, 9.981, -9.835], [1.943, 1.906, -9.783], [1.754, 6.056, -9.736], [2.046, 11.908, -8.539], [1.978, 8.072, -8.525], [5.956, 4.045, -8.506], [6.145, 0.008, -8.488], [6.011, 8.007, -8.478], [1.894, 3.983, -8.48], [4.008, -0.002, -7.136], [3.926, 8.009, -7.099], [0.065, 7.981, -7.074], [3.935, 4.006, -7.075], [0.139, 0.011, -7.067], [7.954, 4.016, -7.028], [4.01, 1.998, -5.679], [3.998, 6.005, -5.667], [4.01, 10.012, -5.673], [-0.002, 2.006, -5.646], [-0.008, 6.003, -5.638], [0.004, 10.002, -5.655], [6.004, 10.006, -4.245], [6.004, 2.001, -4.245], [6.004, 6.004, -4.245], [2.001, 10.006, -4.245], [2.001, 2.001, -4.245], [2.001, 6.004, -4.245], [6.004, 12.007, -2.83], [6.004, 4.002, -2.83], [6.004, 8.005, -2.83], [2.001, 12.007, -2.83], [2.001, 4.002, -2.83], [2.001, 8.005, -2.83], [0.0, 8.005, -1.415], [0.0, 0.0, -1.415], [0.0, 4.002, -1.415], [4.002, 8.005, -1.415], [4.002, 0.0, -1.415], [4.002, 4.002, -1.415], [0.0, 10.006, 0.0], [0.0, 2.001, 0.0], [0.0, 6.004, 0.0], [4.002, 10.006, 0.0], [4.002, 2.001, 0.0], [4.002, 6.004, 0.0], [2.001, 6.004, 1.415], [2.001, 10.006, 1.415], [2.001, 2.001, 1.415], [6.004, 6.004, 1.415], [6.004, 10.006, 1.415], [6.004, 2.001, 1.415], [2.001, 8.005, 2.83], [2.001, 12.007, 2.83], [2.001, 4.002, 2.83], [6.004, 8.005, 2.83], [6.004, 12.007, 2.83], [6.004, 4.002, 2.83], [4.002, 4.002, 4.245], [4.002, 8.005, 4.245], [4.002, 0.0, 4.245], [8.005, 4.002, 4.245], [8.005, 8.005, 4.245], [8.005, 0.0, 4.245], [3.98, 6.004, 5.636], [3.995, 9.996, 5.676], [4.019, 2.002, 5.648], [-0.022, 6.005, 5.665], [0.003, 10.008, 5.674], [8.014, 2.003, 5.646], [5.938, 5.892, 7.063], [2.011, 5.943, 7.067], [5.996, 10.102, 7.084], [2.017, 2.043, 7.078], [6.022, 1.979, 7.1], [2.001, 10.095, 7.116], [5.947, 7.983, 8.451], [2.031, 0.065, 8.526], [1.834, 4.033, 8.52], [6.04, 3.973, 8.539], [6.231, 12.003, 8.552], [1.951, 7.984, 8.541], [3.918, 3.613, 9.429], [4.15, 0.453, 9.463], [7.888, 7.385, 9.668], [4.009, 7.974, 9.897], [0.044, 2.101, 11.206], [3.933, 2.086, 11.416], [4.409, 9.984, 11.512], [1.006, 10.34, 11.542], [7.326, 6.039, 11.6], [3.532, 6.419, 11.654], [6.064, 2.099, 12.566], [6.8, 10.054, 12.888], [5.15, 4.618, 13.307], [5.592, 7.781, 13.327], [2.902, 11.744, 13.356], [2.573, 8.643, 13.381], [0.144, 3.834, 13.362], [7.896, 0.411, 13.409], [5.373, 0.223, 14.104], [2.657, 4.205, 14.116], [0.101, 8.068, 14.124], [1.59, 1.913, 14.644], [3.836, 6.481, 14.755], [6.91, 5.873, 14.759], [6.522, 2.489, 14.777], [1.202, 10.441, 14.805], [4.233, 9.92, 14.808], [6.709, 10.19, 15.471], [4.025, 2.187, 15.47], [1.379, 6.174, 15.495], [5.122, 4.567, 16.024], [5.629, 7.809, 16.042], [2.474, 8.551, 16.07], [7.808, 0.553, 16.07], [0.303, 3.803, 16.061], [2.947, 11.832, 16.07], [0.042, 8.185, 16.73], [2.717, 4.186, 16.716], [5.372, 0.187, 16.745], [6.919, 5.851, 17.487], [1.589, 1.854, 17.486], [4.26, 9.868, 17.503], [3.834, 6.514, 17.492], [6.488, 2.507, 17.485], [1.165, 10.517, 17.509], [1.373, 6.178, 18.268], [4.035, 2.182, 18.269], [6.712, 10.186, 18.282], [5.557, 7.911, 18.887], [0.214, 3.906, 18.888], [2.887, 11.922, 18.898], [5.191, 4.452, 18.886], [7.868, 0.457, 18.903], [2.53, 8.457, 18.892], [0.039, 8.181, 19.572], [2.703, 4.181, 19.573], [5.375, 0.184, 19.587], [3.802, 6.545, 20.196], [6.461, 2.546, 20.205], [1.134, 10.548, 20.21], [6.952, 5.819, 20.2], [1.616, 1.821, 20.21], [4.296, 9.825, 20.212], [6.723, 10.179, 20.922], [1.376, 6.181, 20.896], [4.036, 2.19, 20.923], [5.591, 7.852, 21.603], [0.237, 3.858, 21.614], [2.917, 11.865, 21.627], [2.505, 8.508, 21.599], [5.164, 4.512, 21.614], [7.833, 0.508, 21.626], [0.042, 8.175, 22.431], [2.701, 4.187, 22.433], [5.373, 0.179, 22.385]]}, "structure_relaxed_in_r2scan": {"lattice_angstrom": [[8.005, 0.0, 0.0], [0.0, 12.007, 0.0], [-2.611, -1.811, 39.048]], "species": ["Si", "Si", "Si", "Si", "Si", "Si", "Nb", "Nb", "Nb", "Si", "Si", "Si", "Si", "Si", "Si", "Si", "Si", "Si", "Nb", "Nb", "Nb", "Nb", "Nb", "Nb", "Be", "Te", "Te", "Te", "Te", "Te", "Te", "Be", "Be", "Be", "Be", "Be", "Te", "Te", "Te", "Te", "Te", "Te", "Be", "Be", "Be", "Be", "Be", "Be", "Te", "Te", "Te", "Te", "Te", "Te", "Be", "Be", "Be", "Be", "Be", "Be", "Te", "Te", "Te", "Te", "Te", "Te", "Be", "Be", "Be", "Be", "Be", "Be", "Te", "Te", "Te", "Te", "Te", "Te", "Be", "Be", "Be", "Be", "Be", "Be", "Te", "Te", "Te", "Te", "Te", "Te", "Be", "Be", "Be", "Be", "Be", "Be", "Te", "Te", "Te", "Te", "Te", "Te", "Be", "Be", "Be", "Be", "Be", "Be", "Te", "Te", "Te", "Te", "Te", "Te", "Be", "Be", "Be", "Be", "Te", "Te", "Te", "Te", "Te", "Te", "Be", "Si", "Nb", "Nb", "Nb", "Nb", "Nb", "Nb", "Si", "Si", "Si", "Si", "Si", "Si", "Si", "Si", "Si", "Nb", "Nb", "Nb", "Si", "Si", "Si", "Si", "Si", "Si", "Si", "Si", "Si", "Nb", "Nb", "Nb", "Nb", "Nb", "Nb", "Si", "Si", "Si", "Si", "Si", "Si", "Si", "Si", "Si", "Nb", "Nb", "Nb", "Si", "Si", "Si", "Si", "Si", "Si", "Si", "Si", "Si", "Nb", "Nb", "Nb", "Nb", "Nb", "Nb", "Si", "Si", "Si"], "cartesian_positions_angstrom": [[3.816, 0.272, -16.002], [4.104, 3.721, -15.976], [6.473, 8.293, -15.997], [6.787, 11.725, -15.996], [1.46, 7.706, -15.98], [1.148, 4.27, -15.986], [3.964, 7.993, -15.384], [1.307, 11.993, -15.333], [6.64, 4.0, -15.287], [5.062, 10.313, -14.712], [0.238, 9.653, -14.706], [7.709, 6.37, -14.689], [2.837, 5.668, -14.61], [5.535, 1.651, -14.596], [2.387, 2.338, -14.58], [7.967, 1.941, -14.132], [5.291, 6.055, -14.076], [2.642, 9.948, -14.063], [3.818, 0.248, -13.335], [4.143, 3.744, -13.319], [0.997, 4.306, -13.326], [6.795, 11.594, -13.322], [6.539, 8.431, -13.304], [1.406, 7.645, -13.27], [4.032, 7.98, -12.827], [4.66, 10.087, -11.577], [0.312, 9.872, -11.501], [7.856, 6.076, -11.364], [-0.016, 2.002, -11.405], [3.775, 5.973, -11.33], [3.977, 1.996, -11.138], [5.854, 6.055, -9.857], [6.05, 2.046, -9.852], [6.392, 9.982, -9.85], [1.932, 1.912, -9.771], [1.838, 6.04, -9.752], [2.027, 11.907, -8.545], [2.004, 8.066, -8.542], [5.972, 4.044, -8.48], [6.121, 0.008, -8.503], [6.02, 8.02, -8.473], [1.92, 3.983, -8.486], [3.989, -0.002, -7.13], [3.937, 8.007, -7.093], [0.078, 7.986, -7.082], [3.951, 4.004, -7.055], [0.116, 0.01, -7.068], [7.974, 4.014, -7.021], [4.01, 1.991, -5.679], [4.001, 6.009, -5.666], [4.007, 10.012, -5.677], [-0.0, 2.003, -5.649], [-0.001, 6.012, -5.644], [0.008, 10.0, -5.663], [6.004, 10.006, -4.245], [6.004, 2.001, -4.245], [6.004, 6.004, -4.245], [2.001, 10.006, -4.245], [2.001, 2.001, -4.245], [2.001, 6.004, -4.245], [6.004, 12.007, -2.83], [6.004, 4.002, -2.83], [6.004, 8.005, -2.83], [2.001, 12.007, -2.83], [2.001, 4.002, -2.83], [2.001, 8.005, -2.83], [0.0, 8.005, -1.415], [0.0, 0.0, -1.415], [0.0, 4.002, -1.415], [4.002, 8.005, -1.415], [4.002, 0.0, -1.415], [4.002, 4.002, -1.415], [0.0, 10.006, 0.0], [0.0, 2.001, 0.0], [0.0, 6.004, 0.0], [4.002, 10.006, 0.0], [4.002, 2.001, 0.0], [4.002, 6.004, 0.0], [2.001, 6.004, 1.415], [2.001, 10.006, 1.415], [2.001, 2.001, 1.415], [6.004, 6.004, 1.415], [6.004, 10.006, 1.415], [6.004, 2.001, 1.415], [2.001, 8.005, 2.83], [2.001, 12.007, 2.83], [2.001, 4.002, 2.83], [6.004, 8.005, 2.83], [6.004, 12.007, 2.83], [6.004, 4.002, 2.83], [4.002, 4.002, 4.245], [4.002, 8.005, 4.245], [4.002, 0.0, 4.245], [8.005, 4.002, 4.245], [8.005, 8.005, 4.245], [8.005, 0.0, 4.245], [3.995, 6.003, 5.64], [4.0, 9.996, 5.675], [4.021, 2.004, 5.643], [-0.004, 6.003, 5.668], [0.014, 10.009, 5.673], [8.02, 2.005, 5.647], [5.964, 5.903, 7.055], [2.027, 5.939, 7.062], [6.004, 10.089, 7.068], [2.023, 2.041, 7.064], [6.027, 1.98, 7.077], [2.012, 10.089, 7.108], [5.975, 7.983, 8.458], [2.024, 0.066, 8.523], [1.867, 4.021, 8.521], [6.06, 3.973, 8.523], [6.219, 12.004, 8.52], [1.974, 7.98, 8.539], [3.955, 3.63, 9.432], [4.147, 0.447, 9.435], [7.918, 7.392, 9.691], [4.03, 7.917, 9.869], [-0.014, 2.112, 11.192], [3.902, 2.052, 11.392], [4.428, 10.0, 11.516], [0.957, 10.31, 11.522], [7.33, 6.062, 11.649], [3.534, 6.397, 11.664], [5.992, 2.046, 12.57], [6.789, 10.041, 12.903], [5.178, 4.618, 13.307], [5.55, 7.78, 13.342], [2.846, 11.748, 13.353], [2.573, 8.63, 13.382], [0.1, 3.817, 13.354], [7.888, 0.424, 13.415], [5.331, 0.225, 14.143], [2.671, 4.197, 14.18], [0.096, 8.074, 14.113], [1.572, 1.903, 14.65], [3.831, 6.478, 14.762], [6.897, 5.906, 14.752], [6.497, 2.463, 14.769], [1.192, 10.395, 14.798], [4.194, 9.937, 14.791], [6.692, 10.205, 15.496], [4.008, 2.196, 15.488], [1.361, 6.174, 15.483], [5.114, 4.564, 16.023], [5.607, 7.822, 16.04], [2.463, 8.542, 16.073], [7.794, 0.551, 16.069], [0.278, 3.803, 16.046], [2.916, 11.83, 16.052], [0.028, 8.184, 16.76], [2.694, 4.188, 16.756], [5.35, 0.186, 16.772], [6.914, 5.857, 17.478], [1.577, 1.866, 17.478], [4.244, 9.875, 17.494], [3.81, 6.511, 17.483], [6.467, 2.504, 17.484], [1.148, 10.505, 17.498], [1.358, 6.183, 18.286], [4.022, 2.186, 18.296], [6.7, 10.198, 18.292], [5.538, 7.909, 18.897], [0.192, 3.91, 18.902], [2.862, 11.92, 18.911], [5.181, 4.468, 18.896], [7.859, 0.466, 18.909], [2.523, 8.46, 18.899], [0.029, 8.19, 19.589], [2.688, 4.182, 19.596], [5.359, 0.187, 19.591], [3.783, 6.541, 20.213], [6.447, 2.55, 20.222], [1.117, 10.55, 20.227], [6.934, 5.833, 20.212], [1.598, 1.829, 20.228], [4.273, 9.832, 20.219], [6.696, 10.194, 20.923], [1.357, 6.184, 20.907], [4.024, 2.187, 20.931], [5.573, 7.875, 21.613], [0.238, 3.874, 21.634], [2.9, 11.886, 21.641], [2.472, 8.505, 21.612], [5.146, 4.501, 21.625], [7.819, 0.498, 21.639], [0.018, 8.182, 22.419], [2.696, 4.192, 22.434], [5.36, 0.184, 22.397]]}}, {"contact_face": "(10-10)", "contact_strains_percent": [3.6, -2.1], "area_angstrom2": 96.1, "formula": "Be48Nb33Si54Te54", "electron_barrier_eV": 2.1, "hole_barrier_eV": 0.31, "interface_energy_J_per_m2": 1.36, "rough_electron_barriers_at_the_semiconductors_upper_and_lower_faces_from_the_field_in_its_middle_eV": [1.84, 2.36], "k_mesh": [4, 2, 1], "largest_force_eV_per_angstrom": 0.082, "relaxation_settled": true, "thickest_mixed_layer_angstrom": 0.0, "contact_atoms": 87, "contact_atoms_over_3.6_angstrom_from_the_semiconductors": 69, "structure_from_the_learned_potential": {"lattice_angstrom": [[8.005, 0.0, 0.0], [0.0, 12.007, 0.0], [-3.99, -0.079, 39.31]], "species": ["Si", "Si", "Si", "Si", "Si", "Si", "Nb", "Nb", "Nb", "Si", "Si", "Si", "Si", "Si", "Si", "Si", "Si", "Si", "Nb", "Nb", "Nb", "Nb", "Nb", "Nb", "Be", "Te", "Te", "Te", "Te", "Te", "Te", "Be", "Be", "Be", "Be", "Be", "Te", "Te", "Te", "Te", "Te", "Te", "Be", "Be", "Be", "Be", "Be", "Be", "Te", "Te", "Te", "Te", "Te", "Te", "Be", "Be", "Be", "Be", "Be", "Be", "Te", "Te", "Te", "Te", "Te", "Te", "Be", "Be", "Be", "Be", "Be", "Be", "Te", "Te", "Te", "Te", "Te", "Te", "Be", "Be", "Be", "Be", "Be", "Be", "Te", "Te", "Te", "Te", "Te", "Te", "Be", "Be", "Be", "Be", "Be", "Be", "Te", "Te", "Te", "Te", "Te", "Te", "Be", "Be", "Be", "Be", "Be", "Be", "Te", "Te", "Te", "Te", "Te", "Te", "Be", "Be", "Be", "Be", "Be", "Be", "Te", "Te", "Te", "Te", "Te", "Te", "Nb", "Nb", "Nb", "Nb", "Nb", "Nb", "Si", "Si", "Si", "Si", "Si", "Si", "Si", "Si", "Si", "Nb", "Nb", "Nb", "Si", "Si", "Si", "Si", "Si", "Si", "Si", "Si", "Si", "Nb", "Nb", "Nb", "Nb", "Nb", "Nb", "Si", "Si", "Si", "Si", "Si", "Si", "Si", "Si", "Si", "Nb", "Nb", "Nb", "Si", "Si", "Si", "Si", "Si", "Si", "Si", "Si", "Si", "Nb", "Nb", "Nb", "Nb", "Nb", "Nb", "Si", "Si", "Si"], "cartesian_positions_angstrom": [[3.561, 0.462, -16.036], [0.403, 11.719, -16.032], [0.871, 8.479, -16.03], [6.241, 4.473, -16.034], [5.726, 7.718, -16.026], [3.092, 3.693, -16.024], [1.981, 6.085, -15.488], [7.325, 2.098, -15.464], [4.633, 10.083, -15.447], [7.525, 6.408, -14.752], [4.442, 5.775, -14.749], [7.072, 9.825, -14.639], [1.779, 1.834, -14.636], [2.177, 10.317, -14.629], [4.91, 2.374, -14.605], [0.719, 4.108, -14.191], [3.241, 8.044, -14.152], [5.99, 0.1, -14.114], [0.733, 8.419, -13.363], [3.493, 0.338, -13.348], [0.482, 11.811, -13.349], [3.208, 3.756, -13.351], [6.226, 4.58, -13.34], [5.719, 7.65, -13.336], [0.721, 4.08, -12.012], [4.209, 5.861, -11.597], [4.217, 10.018, -11.538], [7.852, 6.259, -11.465], [7.882, 1.95, -11.319], [3.821, 2.019, -11.148], [0.17, 10.095, -11.159], [6.025, 10.062, -9.908], [5.955, 6.021, -9.861], [2.26, 9.921, -9.852], [5.928, 2.006, -9.841], [1.842, 1.992, -9.686], [2.065, 7.916, -8.578], [1.941, 4.074, -8.55], [5.993, 8.042, -8.498], [5.993, 4.02, -8.473], [6.003, 0.009, -8.448], [2.037, 11.943, -8.442], [0.089, 8.014, -7.154], [3.912, 4.014, -7.118], [3.952, 8.015, -7.096], [0.041, 4.006, -7.077], [0.023, 11.981, -7.043], [4.007, 0.006, -7.016], [4.001, 2.022, -5.655], [4.0, 6.007, -5.664], [4.005, 10.0, -5.64], [0.003, 1.995, -5.655], [0.002, 6.019, -5.67], [0.001, 9.982, -5.655], [6.004, 10.006, -4.245], [6.004, 2.001, -4.245], [6.004, 6.004, -4.245], [2.001, 10.006, -4.245], [2.001, 2.001, -4.245], [2.001, 6.004, -4.245], [6.004, 12.007, -2.83], [6.004, 4.002, -2.83], [6.004, 8.005, -2.83], [2.001, 12.007, -2.83], [2.001, 4.002, -2.83], [2.001, 8.005, -2.83], [0.0, 8.005, -1.415], [0.0, 0.0, -1.415], [0.0, 4.002, -1.415], [4.002, 8.005, -1.415], [4.002, 0.0, -1.415], [4.002, 4.002, -1.415], [0.0, 10.006, 0.0], [0.0, 2.001, 0.0], [0.0, 6.004, 0.0], [4.002, 10.006, 0.0], [4.002, 2.001, 0.0], [4.002, 6.004, 0.0], [2.001, 6.004, 1.415], [2.001, 10.006, 1.415], [2.001, 2.001, 1.415], [6.004, 6.004, 1.415], [6.004, 10.006, 1.415], [6.004, 2.001, 1.415], [2.001, 8.005, 2.83], [2.001, 12.007, 2.83], [2.001, 4.002, 2.83], [6.004, 8.005, 2.83], [6.004, 12.007, 2.83], [6.004, 4.002, 2.83], [4.002, 4.002, 4.245], [4.002, 8.005, 4.245], [4.002, 0.0, 4.245], [8.005, 4.002, 4.245], [8.005, 8.005, 4.245], [8.005, 0.0, 4.245], [3.995, 6.008, 5.67], [4.0, 10.013, 5.655], [3.992, 1.983, 5.657], [0.005, 5.997, 5.67], [0.007, 10.022, 5.659], [8.004, 1.992, 5.654], [6.003, 1.958, 7.058], [5.999, 10.047, 7.061], [6.002, 6.004, 7.08], [1.988, 1.978, 7.081], [2.01, 10.028, 7.083], [1.999, 6.004, 7.11], [5.891, 3.949, 8.437], [6.111, 8.054, 8.442], [1.942, 3.964, 8.504], [2.054, 8.038, 8.507], [6.001, -0.001, 8.54], [1.998, -0.001, 8.542], [7.873, 3.935, 9.819], [4.125, 8.066, 9.822], [3.922, 3.892, 9.965], [0.074, 8.105, 9.974], [3.969, 0.131, 10.01], [0.026, 11.875, 10.009], [7.839, 5.969, 11.117], [4.126, 6.024, 11.116], [4.391, 10.064, 11.263], [7.612, 1.936, 11.263], [3.637, 2.036, 11.595], [0.361, 9.973, 11.595], [5.83, 1.763, 13.543], [6.173, 10.25, 13.544], [2.97, 9.673, 13.625], [1.025, 2.344, 13.622], [3.452, 6.297, 13.7], [0.549, 5.727, 13.697], [1.999, 0.008, 14.292], [4.69, 4.008, 14.32], [7.317, 8.019, 14.328], [7.581, 0.326, 14.791], [4.423, 11.694, 14.793], [4.84, 8.352, 14.881], [7.162, 3.673, 14.88], [2.278, 4.334, 14.979], [1.722, 7.688, 14.986], [5.998, 6.012, 15.63], [3.354, 1.993, 15.642], [0.64, 10.028, 15.646], [5.878, 1.728, 16.234], [6.12, 10.297, 16.24], [3.16, 9.75, 16.287], [0.833, 2.275, 16.287], [0.483, 5.738, 16.364], [3.508, 6.286, 16.366], [1.995, 0.007, 16.881], [4.682, 4.001, 16.877], [7.313, 8.02, 16.883], [7.126, 3.672, 17.714], [1.767, 7.696, 17.74], [4.454, 11.694, 17.694], [7.54, 0.329, 17.696], [2.221, 4.325, 17.737], [4.868, 8.35, 17.717], [0.654, 10.024, 18.424], [3.334, 2.0, 18.421], [5.997, 6.013, 18.414], [0.912, 2.366, 19.119], [3.576, 6.378, 19.125], [6.237, 10.38, 19.111], [5.757, 1.645, 19.113], [0.414, 5.646, 19.124], [3.077, 9.658, 19.124], [1.993, 0.007, 19.758], [4.669, 4.004, 19.749], [7.322, 8.016, 19.756], [7.16, 3.73, 20.436], [1.807, 7.749, 20.448], [4.487, 11.743, 20.433], [7.505, 0.281, 20.436], [2.18, 4.273, 20.444], [4.832, 8.294, 20.44], [3.334, 2.002, 21.058], [5.997, 6.011, 21.05], [0.65, 10.019, 21.067], [0.45, 5.677, 21.826], [3.1, 9.687, 21.85], [5.785, 1.676, 21.844], [0.884, 2.333, 21.845], [3.538, 6.341, 21.83], [6.204, 10.347, 21.844], [1.991, 0.007, 22.604], [4.673, 4.013, 22.552], [7.321, 8.012, 22.594]]}, "structure_relaxed_in_r2scan": {"lattice_angstrom": [[8.005, 0.0, 0.0], [0.0, 12.007, 0.0], [-4.015, -0.071, 39.318]], "species": ["Si", "Si", "Si", "Si", "Si", "Si", "Nb", "Nb", "Nb", "Si", "Si", "Si", "Si", "Si", "Si", "Si", "Si", "Si", "Nb", "Nb", "Nb", "Nb", "Nb", "Nb", "Be", "Te", "Te", "Te", "Te", "Te", "Te", "Be", "Be", "Be", "Be", "Be", "Te", "Te", "Te", "Te", "Te", "Te", "Be", "Be", "Be", "Be", "Be", "Be", "Te", "Te", "Te", "Te", "Te", "Te", "Be", "Be", "Be", "Be", "Be", "Be", "Te", "Te", "Te", "Te", "Te", "Te", "Be", "Be", "Be", "Be", "Be", "Be", "Te", "Te", "Te", "Te", "Te", "Te", "Be", "Be", "Be", "Be", "Be", "Be", "Te", "Te", "Te", "Te", "Te", "Te", "Be", "Be", "Be", "Be", "Be", "Be", "Te", "Te", "Te", "Te", "Te", "Te", "Be", "Be", "Be", "Be", "Be", "Be", "Te", "Te", "Te", "Te", "Te", "Te", "Be", "Be", "Be", "Be", "Be", "Be", "Te", "Te", "Te", "Te", "Te", "Te", "Nb", "Nb", "Nb", "Nb", "Nb", "Nb", "Si", "Si", "Si", "Si", "Si", "Si", "Si", "Si", "Si", "Nb", "Nb", "Nb", "Si", "Si", "Si", "Si", "Si", "Si", "Si", "Si", "Si", "Nb", "Nb", "Nb", "Nb", "Nb", "Nb", "Si", "Si", "Si", "Si", "Si", "Si", "Si", "Si", "Si", "Nb", "Nb", "Nb", "Si", "Si", "Si", "Si", "Si", "Si", "Si", "Si", "Si", "Nb", "Nb", "Nb", "Nb", "Nb", "Nb", "Si", "Si", "Si"], "cartesian_positions_angstrom": [[3.577, 0.453, -16.014], [0.444, 11.706, -16.016], [0.897, 8.459, -16.013], [6.252, 4.456, -16.027], [5.775, 7.717, -16.027], [3.115, 3.685, -16.03], [2.014, 6.063, -15.506], [7.364, 2.079, -15.482], [4.653, 10.07, -15.425], [7.562, 6.378, -14.72], [4.466, 5.801, -14.749], [7.122, 9.824, -14.665], [1.809, 1.83, -14.633], [2.19, 10.313, -14.633], [4.935, 2.381, -14.629], [0.727, 4.094, -14.195], [3.27, 8.021, -14.196], [6.027, 0.102, -14.191], [0.742, 8.435, -13.328], [3.522, 0.356, -13.348], [0.506, 11.788, -13.342], [3.242, 3.735, -13.369], [6.211, 4.58, -13.342], [5.769, 7.66, -13.352], [0.692, 4.118, -12.024], [4.204, 5.879, -11.617], [4.162, 10.043, -11.535], [7.834, 6.275, -11.445], [7.928, 1.949, -11.321], [3.88, 2.033, -11.161], [0.068, 10.094, -11.166], [5.947, 10.055, -9.865], [5.932, 6.02, -9.851], [2.203, 9.95, -9.84], [5.975, 2.015, -9.825], [1.884, 1.983, -9.699], [2.039, 7.93, -8.582], [1.955, 4.06, -8.55], [5.959, 8.035, -8.489], [6.005, 4.023, -8.468], [5.99, 0.016, -8.444], [2.022, 11.952, -8.444], [0.067, 8.019, -7.145], [3.92, 4.006, -7.111], [3.931, 8.018, -7.086], [0.05, 4.003, -7.074], [0.009, 11.983, -7.034], [3.998, 0.006, -7.011], [3.999, 2.021, -5.653], [3.994, 6.005, -5.669], [4.001, 10.002, -5.64], [0.001, 1.999, -5.655], [0.003, 6.02, -5.675], [-0.004, 9.983, -5.658], [6.004, 10.006, -4.245], [6.004, 2.001, -4.245], [6.004, 6.004, -4.245], [2.001, 10.006, -4.245], [2.001, 2.001, -4.245], [2.001, 6.004, -4.245], [6.004, 12.007, -2.83], [6.004, 4.002, -2.83], [6.004, 8.005, -2.83], [2.001, 12.007, -2.83], [2.001, 4.002, -2.83], [2.001, 8.005, -2.83], [0.0, 8.005, -1.415], [0.0, 0.0, -1.415], [0.0, 4.002, -1.415], [4.002, 8.005, -1.415], [4.002, 0.0, -1.415], [4.002, 4.002, -1.415], [0.0, 10.006, 0.0], [0.0, 2.001, 0.0], [0.0, 6.004, 0.0], [4.002, 10.006, 0.0], [4.002, 2.001, 0.0], [4.002, 6.004, 0.0], [2.001, 6.004, 1.415], [2.001, 10.006, 1.415], [2.001, 2.001, 1.415], [6.004, 6.004, 1.415], [6.004, 10.006, 1.415], [6.004, 2.001, 1.415], [2.001, 8.005, 2.83], [2.001, 12.007, 2.83], [2.001, 4.002, 2.83], [6.004, 8.005, 2.83], [6.004, 12.007, 2.83], [6.004, 4.002, 2.83], [4.002, 4.002, 4.245], [4.002, 8.005, 4.245], [4.002, 0.0, 4.245], [8.005, 4.002, 4.245], [8.005, 8.005, 4.245], [8.005, 0.0, 4.245], [3.994, 6.008, 5.673], [4.002, 10.013, 5.656], [3.989, 1.985, 5.664], [0.007, 5.999, 5.673], [0.012, 10.022, 5.663], [8.004, 1.994, 5.657], [6.004, 1.967, 7.053], [6.001, 10.038, 7.053], [6.003, 6.003, 7.072], [1.986, 1.981, 7.084], [2.015, 10.026, 7.084], [2.0, 6.003, 7.109], [5.901, 3.954, 8.443], [6.103, 8.051, 8.442], [1.943, 3.966, 8.512], [2.056, 8.04, 8.511], [6.002, -0.001, 8.527], [2.0, -0.0, 8.548], [7.879, 3.95, 9.82], [4.125, 8.055, 9.818], [3.927, 3.904, 9.952], [0.073, 8.103, 9.951], [3.983, 0.144, 9.984], [0.016, 11.862, 9.983], [7.864, 5.986, 11.133], [4.139, 6.02, 11.134], [4.387, 10.071, 11.259], [7.617, 1.933, 11.26], [3.658, 2.043, 11.596], [0.34, 9.963, 11.596], [5.848, 1.752, 13.538], [6.154, 10.262, 13.536], [3.006, 9.674, 13.618], [0.991, 2.34, 13.618], [3.481, 6.33, 13.698], [0.515, 5.683, 13.699], [1.997, 0.002, 14.341], [4.699, 4.016, 14.362], [7.302, 7.998, 14.363], [7.593, 0.34, 14.834], [4.407, 11.674, 14.831], [4.874, 8.375, 14.908], [7.126, 3.639, 14.912], [2.298, 4.343, 14.96], [1.698, 7.673, 14.96], [5.999, 6.008, 15.6], [3.355, 1.995, 15.62], [0.639, 10.019, 15.622], [5.874, 1.715, 16.23], [6.128, 10.3, 16.231], [3.163, 9.737, 16.284], [0.834, 2.276, 16.286], [0.5, 5.731, 16.348], [3.494, 6.283, 16.349], [1.998, 0.004, 16.889], [4.682, 4.003, 16.898], [7.318, 8.012, 16.901], [7.124, 3.676, 17.722], [1.764, 7.704, 17.738], [4.45, 11.697, 17.696], [7.548, 0.316, 17.698], [2.229, 4.31, 17.736], [4.876, 8.338, 17.722], [0.656, 10.018, 18.418], [3.337, 1.996, 18.413], [6.0, 6.007, 18.412], [0.913, 2.357, 19.123], [3.578, 6.37, 19.127], [6.238, 10.368, 19.117], [5.759, 1.645, 19.116], [0.417, 5.646, 19.124], [3.081, 9.658, 19.122], [1.997, 0.003, 19.746], [4.667, 4.004, 19.737], [7.332, 8.009, 19.742], [7.164, 3.724, 20.444], [1.82, 7.739, 20.455], [4.493, 11.731, 20.439], [7.509, 0.281, 20.445], [2.179, 4.279, 20.455], [4.834, 8.293, 20.437], [3.332, 2.001, 21.043], [6.002, 6.007, 21.037], [0.659, 10.016, 21.054], [0.444, 5.689, 21.844], [3.106, 9.689, 21.862], [5.775, 1.674, 21.862], [0.893, 2.321, 21.859], [3.556, 6.339, 21.85], [6.22, 10.335, 21.862], [1.994, -0.004, 22.588], [4.669, 4.007, 22.548], [7.328, 8.016, 22.574]]}}, {"contact_face": "(0001)", "contact_strains_percent": [0.1, -3.6], "area_angstrom2": 96.1, "formula": "Be44Nb36Si70Te48", "electron_barrier_eV": 1.53, "hole_barrier_eV": 0.88, "interface_energy_J_per_m2": 1.76, "rough_electron_barriers_at_the_semiconductors_upper_and_lower_faces_from_the_field_in_its_middle_eV": [1.87, 1.19], "k_mesh": [4, 2, 1], "largest_force_eV_per_angstrom": 0.082, "relaxation_settled": true, "thickest_mixed_layer_angstrom": 0.0, "contact_atoms": 106, "contact_atoms_over_3.6_angstrom_from_the_semiconductors": 76, "structure_from_the_learned_potential": {"lattice_angstrom": [[-8.005, 0.0, 0.0], [-4.002, -12.007, 0.0], [-2.06, -3.974, 38.516]], "species": ["Nb", "Nb", "Si", "Si", "Nb", "Nb", "Nb", "Si", "Si", "Si", "Si", "Si", "Si", "Si", "Si", "Si", "Si", "Si", "Si", "Si", "Si", "Si", "Si", "Nb", "Nb", "Nb", "Si", "Si", "Nb", "Nb", "Nb", "Te", "Te", "Te", "Te", "Te", "Te", "Be", "Be", "Be", "Be", "Be", "Be", "Te", "Te", "Te", "Te", "Te", "Te", "Be", "Be", "Be", "Be", "Be", "Be", "Te", "Te", "Te", "Te", "Te", "Te", "Be", "Be", "Be", "Be", "Be", "Be", "Te", "Te", "Te", "Te", "Te", "Te", "Be", "Be", "Be", "Be", "Be", "Be", "Te", "Te", "Te", "Te", "Te", "Te", "Be", "Be", "Be", "Be", "Be", "Be", "Te", "Te", "Te", "Te", "Te", "Te", "Be", "Be", "Be", "Be", "Be", "Be", "Te", "Te", "Te", "Te", "Te", "Te", "Be", "Be", "Be", "Be", "Be", "Be", "Te", "Te", "Te", "Te", "Te", "Te", "Be", "Be", "Nb", "Nb", "Si", "Nb", "Nb", "Nb", "Si", "Si", "Si", "Si", "Si", "Si", "Si", "Si", "Si", "Si", "Si", "Si", "Si", "Si", "Si", "Si", "Si", "Si", "Si", "Nb", "Nb", "Nb", "Nb", "Nb", "Nb", "Nb", "Nb", "Nb", "Nb", "Si", "Si", "Si", "Si", "Si", "Si", "Si", "Si", "Si", "Si", "Si", "Si", "Si", "Si", "Si", "Si", "Si", "Si", "Si", "Si", "Nb", "Nb", "Nb", "Nb", "Nb", "Si", "Si", "Si", "Si", "Si", "Nb", "Nb", "Nb", "Nb", "Nb", "Si", "Si", "Si", "Si", "Si"], "cartesian_positions_angstrom": [[-7.987, -8.394, -16.216], [-7.998, -3.596, -16.216], [-9.315, -6.055, -16.198], [-6.668, -5.934, -16.198], [-3.991, -5.996, -16.188], [-3.992, -10.795, -16.156], [-3.988, -1.195, -16.155], [-9.332, -10.844, -16.136], [-6.651, -1.145, -16.135], [-1.345, -1.258, -16.105], [-6.631, -10.732, -16.106], [-5.32, -3.65, -16.099], [-5.314, -8.45, -16.096], [-10.661, -8.339, -16.099], [-2.662, -3.538, -16.094], [-2.547, -5.984, -14.056], [-5.436, -6.012, -14.058], [-10.593, -10.793, -13.974], [-5.392, -1.198, -13.976], [-6.659, -3.605, -13.974], [-9.325, -8.384, -13.976], [-6.645, -8.368, -13.965], [-1.334, -3.625, -13.962], [-7.993, -5.996, -13.965], [-7.988, -10.764, -13.931], [-7.993, -1.229, -13.927], [-2.648, -1.224, -13.911], [-5.33, -10.777, -13.911], [-3.977, -8.338, -13.814], [-3.999, -3.661, -13.814], [-5.998, -12.002, -11.712], [-3.995, -5.997, -11.58], [-3.985, -2.136, -11.309], [-4.022, -9.857, -11.306], [-7.985, -2.016, -11.26], [-8.024, -9.994, -11.257], [-7.999, -6.002, -11.236], [-5.991, -5.984, -9.971], [-2.008, -6.025, -9.976], [-6.003, -9.872, -9.919], [-2.006, -2.134, -9.922], [-5.978, -1.97, -9.865], [-10.034, -10.041, -9.865], [-1.997, -0.002, -8.564], [-5.968, -4.005, -8.505], [-10.036, -8.004, -8.507], [-5.992, -7.94, -8.47], [-2.008, -4.069, -8.475], [-6.002, -0.001, -8.476], [-8.023, -7.979, -7.083], [-7.985, -4.027, -7.085], [-8.008, -11.992, -7.081], [0.006, -0.013, -7.079], [-4.0, -8.004, -7.053], [-3.999, -4.002, -7.053], [-8.004, -6.004, -5.656], [-8.009, -2.014, -5.68], [-4.001, -6.004, -5.65], [-3.994, -1.988, -5.672], [-7.998, -9.994, -5.68], [-4.008, -10.019, -5.67], [-6.004, -10.006, -4.245], [-6.004, -6.004, -4.245], [-10.006, -10.006, -4.245], [-2.001, -6.004, -4.245], [-2.001, -2.001, -4.245], [-6.004, -2.001, -4.245], [-6.004, -8.005, -2.83], [-6.004, -4.002, -2.83], [-10.006, -8.005, -2.83], [-2.001, -4.002, -2.83], [-2.001, 0.0, -2.83], [-6.004, 0.0, -2.83], [-4.002, -12.007, -1.415], [-4.002, -8.005, -1.415], [-8.005, -12.007, -1.415], [-8.005, -8.005, -1.415], [-8.005, -4.002, -1.415], [-4.002, -4.002, -1.415], [-4.002, -10.006, 0.0], [-4.002, -6.004, 0.0], [-8.005, -10.006, 0.0], [-8.005, -6.004, 0.0], [-8.005, -2.001, 0.0], [-4.002, -2.001, 0.0], [-6.004, -2.001, 1.415], [-10.006, -10.006, 1.415], [-2.001, -2.001, 1.415], [-6.004, -10.006, 1.415], [-6.004, -6.004, 1.415], [-2.001, -6.004, 1.415], [-6.004, 0.0, 2.83], [-10.006, -8.005, 2.83], [-2.001, 0.0, 2.83], [-6.004, -8.005, 2.83], [-6.004, -4.002, 2.83], [-2.001, -4.002, 2.83], [-4.002, -4.002, 4.245], [-8.005, -12.007, 4.245], [-8.005, -4.002, 4.245], [-4.002, -12.007, 4.245], [-4.002, -8.005, 4.245], [-8.005, -8.005, 4.245], [-4.002, -2.0, 5.68], [-7.931, -10.004, 5.63], [-8.031, -2.008, 5.69], [-4.024, -10.005, 5.604], [-4.037, -6.006, 5.692], [-8.011, -6.005, 5.694], [-9.99, -9.995, 6.883], [-6.01, -1.958, 7.098], [-10.028, -6.049, 7.111], [-5.946, -10.009, 7.129], [-2.037, -2.147, 7.174], [-6.041, -5.87, 7.192], [-10.056, -11.814, 8.424], [-10.072, -8.19, 8.444], [-1.906, -0.07, 8.474], [-5.943, -7.956, 8.5], [-2.049, -4.191, 8.588], [-6.0, -3.804, 8.596], [-7.96, -11.371, 9.517], [-8.002, -8.607, 9.619], [-10.051, -9.977, 11.133], [-6.04, -2.833, 11.31], [-7.282, -10.004, 11.295], [-2.069, -5.084, 11.309], [-2.045, -0.354, 11.31], [-6.058, -7.594, 11.322], [-7.368, -0.422, 11.336], [-7.39, -5.178, 11.358], [-4.704, -10.002, 11.336], [-8.709, -2.73, 11.361], [-3.324, -2.7, 11.368], [-8.78, -7.422, 11.377], [-3.358, -7.468, 11.348], [-4.774, -5.25, 11.376], [-4.751, -0.486, 11.382], [-10.763, -11.152, 13.453], [-9.341, -8.794, 13.466], [-6.781, -3.965, 13.514], [-5.306, -11.179, 13.5], [-1.325, -3.961, 13.516], [-2.765, -1.547, 13.519], [-2.772, -6.339, 13.518], [-5.342, -6.384, 13.528], [-6.783, -8.746, 13.513], [-5.34, -1.605, 13.547], [-8.06, -11.161, 13.539], [-4.055, -3.964, 13.587], [-4.044, -8.768, 13.563], [-8.063, -6.371, 13.614], [-8.042, -1.56, 13.617], [-6.052, -0.356, 15.724], [-6.052, -9.968, 15.713], [-10.054, -7.57, 15.721], [-6.053, -5.167, 15.737], [-2.05, -2.757, 15.734], [-3.403, -0.421, 15.741], [-3.396, -10.032, 15.74], [-7.399, -7.645, 15.761], [-3.4, -5.232, 15.758], [-7.396, -2.834, 15.767], [-8.702, -9.904, 15.744], [-4.699, -7.499, 15.749], [-8.708, -5.09, 15.768], [-4.698, -2.694, 15.765], [-0.701, -0.281, 15.761], [-7.405, -9.914, 17.944], [-3.403, -7.511, 17.944], [-7.408, -5.112, 17.959], [-3.403, -2.712, 17.959], [-7.408, -0.314, 17.945], [-4.698, -0.42, 17.948], [-4.698, -10.022, 17.941], [-8.699, -7.617, 17.946], [-4.697, -5.218, 17.96], [-8.699, -2.817, 17.959], [-2.051, -0.363, 17.964], [-10.054, -9.967, 17.958], [-6.051, -7.565, 17.965], [-2.05, -5.163, 17.973], [-6.052, -2.765, 17.973], [-10.785, -11.171, 20.128], [-6.782, -8.763, 20.151], [-2.787, -6.358, 20.148], [-6.781, -3.964, 20.171], [-2.775, -1.567, 20.161], [-8.047, -11.177, 20.155], [-4.056, -8.764, 20.154], [-8.052, -6.369, 20.17], [-4.05, -3.967, 20.184], [-8.053, -1.564, 20.169], [-5.317, -11.175, 20.154], [-9.318, -8.767, 20.132], [-5.322, -6.364, 20.166], [-1.316, -3.968, 20.174], [-5.309, -1.574, 20.152]]}, "structure_relaxed_in_r2scan": {"lattice_angstrom": [[-8.005, 0.0, 0.0], [-4.002, -12.007, 0.0], [-2.06, -3.968, 38.537]], "species": ["Nb", "Nb", "Si", "Si", "Nb", "Nb", "Nb", "Si", "Si", "Si", "Si", "Si", "Si", "Si", "Si", "Si", "Si", "Si", "Si", "Si", "Si", "Si", "Si", "Nb", "Nb", "Nb", "Si", "Si", "Nb", "Nb", "Nb", "Te", "Te", "Te", "Te", "Te", "Te", "Be", "Be", "Be", "Be", "Be", "Be", "Te", "Te", "Te", "Te", "Te", "Te", "Be", "Be", "Be", "Be", "Be", "Be", "Te", "Te", "Te", "Te", "Te", "Te", "Be", "Be", "Be", "Be", "Be", "Be", "Te", "Te", "Te", "Te", "Te", "Te", "Be", "Be", "Be", "Be", "Be", "Be", "Te", "Te", "Te", "Te", "Te", "Te", "Be", "Be", "Be", "Be", "Be", "Be", "Te", "Te", "Te", "Te", "Te", "Te", "Be", "Be", "Be", "Be", "Be", "Be", "Te", "Te", "Te", "Te", "Te", "Te", "Be", "Be", "Be", "Be", "Be", "Be", "Te", "Te", "Te", "Te", "Te", "Te", "Be", "Be", "Nb", "Nb", "Si", "Nb", "Nb", "Nb", "Si", "Si", "Si", "Si", "Si", "Si", "Si", "Si", "Si", "Si", "Si", "Si", "Si", "Si", "Si", "Si", "Si", "Si", "Si", "Nb", "Nb", "Nb", "Nb", "Nb", "Nb", "Nb", "Nb", "Nb", "Nb", "Si", "Si", "Si", "Si", "Si", "Si", "Si", "Si", "Si", "Si", "Si", "Si", "Si", "Si", "Si", "Si", "Si", "Si", "Si", "Si", "Nb", "Nb", "Nb", "Nb", "Nb", "Si", "Si", "Si", "Si", "Si", "Nb", "Nb", "Nb", "Nb", "Nb", "Si", "Si", "Si", "Si", "Si"], "cartesian_positions_angstrom": [[-7.996, -8.402, -16.213], [-7.996, -3.592, -16.215], [-9.314, -6.069, -16.214], [-6.68, -5.926, -16.214], [-3.995, -6.0, -16.193], [-4.0, -10.804, -16.153], [-3.989, -1.194, -16.152], [-9.338, -10.862, -16.158], [-6.655, -1.135, -16.159], [-1.333, -1.257, -16.108], [-6.656, -10.741, -16.107], [-5.321, -3.66, -16.119], [-5.316, -8.446, -16.118], [-10.671, -8.338, -16.118], [-2.672, -3.554, -16.118], [-2.542, -5.967, -14.104], [-5.448, -6.038, -14.102], [-10.578, -10.73, -14.018], [-5.415, -1.27, -14.019], [-6.636, -3.593, -13.993], [-9.357, -8.404, -13.991], [-6.641, -8.382, -13.979], [-1.346, -3.617, -13.981], [-7.997, -5.997, -13.98], [-8.0, -10.762, -13.918], [-7.993, -1.236, -13.92], [-2.652, -1.244, -13.898], [-5.336, -10.759, -13.897], [-3.99, -8.344, -13.788], [-3.999, -3.658, -13.789], [-5.997, -12.006, -11.747], [-3.996, -6.003, -11.589], [-3.96, -2.094, -11.304], [-4.037, -9.908, -11.304], [-7.991, -2.042, -11.212], [-8.008, -9.964, -11.21], [-7.999, -6.003, -11.232], [-5.981, -5.979, -9.975], [-2.013, -6.028, -9.976], [-6.009, -9.862, -9.871], [-1.988, -2.144, -9.872], [-5.979, -1.957, -9.855], [-10.023, -10.05, -9.855], [-1.998, 0.0, -8.537], [-5.962, -4.0, -8.512], [-10.042, -8.006, -8.512], [-5.982, -7.929, -8.464], [-2.017, -4.077, -8.466], [-6.001, 0.0, -8.458], [-8.02, -7.978, -7.092], [-7.985, -4.028, -7.092], [-8.006, -11.99, -7.074], [0.005, -0.017, -7.074], [-3.996, -8.001, -7.051], [-4.003, -4.005, -7.052], [-8.004, -6.003, -5.659], [-8.009, -2.018, -5.678], [-4.002, -6.003, -5.646], [-3.996, -1.989, -5.668], [-7.999, -9.989, -5.678], [-4.008, -10.017, -5.667], [-6.004, -10.006, -4.245], [-6.004, -6.004, -4.245], [-10.006, -10.006, -4.245], [-2.001, -6.004, -4.245], [-2.001, -2.001, -4.245], [-6.004, -2.001, -4.245], [-6.004, -8.005, -2.83], [-6.004, -4.002, -2.83], [-10.006, -8.005, -2.83], [-2.001, -4.002, -2.83], [-2.001, 0.0, -2.83], [-6.004, 0.0, -2.83], [-4.002, -12.007, -1.415], [-4.002, -8.005, -1.415], [-8.005, -12.007, -1.415], [-8.005, -8.005, -1.415], [-8.005, -4.002, -1.415], [-4.002, -4.002, -1.415], [-4.002, -10.006, 0.0], [-4.002, -6.004, 0.0], [-8.005, -10.006, 0.0], [-8.005, -6.004, 0.0], [-8.005, -2.001, 0.0], [-4.002, -2.001, 0.0], [-6.004, -2.001, 1.415], [-10.006, -10.006, 1.415], [-2.001, -2.001, 1.415], [-6.004, -10.006, 1.415], [-6.004, -6.004, 1.415], [-2.001, -6.004, 1.415], [-6.004, 0.0, 2.83], [-10.006, -8.005, 2.83], [-2.001, 0.0, 2.83], [-6.004, -8.005, 2.83], [-6.004, -4.002, 2.83], [-2.001, -4.002, 2.83], [-4.002, -4.002, 4.245], [-8.005, -12.007, 4.245], [-8.005, -4.002, 4.245], [-4.002, -12.007, 4.245], [-4.002, -8.005, 4.245], [-8.005, -8.005, 4.245], [-4.005, -2.002, 5.68], [-7.94, -10.003, 5.607], [-8.022, -2.0, 5.686], [-4.016, -10.001, 5.595], [-4.029, -6.011, 5.7], [-8.009, -6.006, 5.688], [-9.981, -10.009, 6.874], [-6.005, -1.968, 7.102], [-10.014, -6.039, 7.113], [-5.958, -9.998, 7.086], [-2.028, -2.141, 7.153], [-6.041, -5.876, 7.18], [-10.066, -11.811, 8.414], [-10.053, -8.216, 8.439], [-1.924, -0.047, 8.441], [-5.943, -7.968, 8.49], [-2.014, -4.168, 8.575], [-6.029, -3.831, 8.582], [-7.976, -11.358, 9.528], [-7.984, -8.638, 9.643], [-10.112, -9.903, 11.081], [-6.013, -2.904, 11.331], [-7.256, -10.027, 11.288], [-2.07, -5.014, 11.328], [-2.047, -0.348, 11.272], [-6.063, -7.6, 11.329], [-7.376, -0.502, 11.292], [-7.374, -5.236, 11.357], [-4.706, -10.03, 11.336], [-8.68, -2.679, 11.348], [-3.318, -2.649, 11.402], [-8.783, -7.344, 11.316], [-3.33, -7.424, 11.361], [-4.768, -5.308, 11.392], [-4.747, -0.506, 11.34], [-10.764, -11.142, 13.443], [-9.358, -8.787, 13.442], [-6.783, -3.968, 13.528], [-5.323, -11.199, 13.507], [-1.314, -3.949, 13.527], [-2.751, -1.528, 13.55], [-2.767, -6.32, 13.533], [-5.347, -6.401, 13.55], [-6.799, -8.734, 13.51], [-5.342, -1.61, 13.538], [-8.074, -11.165, 13.524], [-4.051, -3.965, 13.587], [-4.052, -8.759, 13.548], [-8.061, -6.369, 13.624], [-8.03, -1.561, 13.63], [-6.056, -0.36, 15.734], [-6.054, -9.968, 15.715], [-10.055, -7.571, 15.729], [-6.056, -5.172, 15.751], [-2.053, -2.755, 15.754], [-3.414, -0.42, 15.738], [-3.405, -10.044, 15.722], [-7.414, -7.646, 15.759], [-3.411, -5.241, 15.759], [-7.404, -2.84, 15.772], [-8.704, -9.905, 15.718], [-4.694, -7.506, 15.75], [-8.712, -5.086, 15.768], [-4.691, -2.685, 15.758], [-0.697, -0.285, 15.76], [-7.406, -9.915, 17.95], [-3.405, -7.519, 17.96], [-7.411, -5.113, 17.975], [-3.403, -2.715, 17.983], [-7.41, -0.318, 17.959], [-4.699, -0.409, 17.96], [-4.702, -10.016, 17.948], [-8.702, -7.611, 17.956], [-4.703, -5.209, 17.983], [-8.701, -2.812, 17.976], [-2.054, -0.361, 17.962], [-10.057, -9.968, 17.947], [-6.053, -7.564, 17.962], [-2.056, -5.161, 17.977], [-6.052, -2.762, 17.976], [-10.789, -11.173, 20.136], [-6.786, -8.764, 20.151], [-2.795, -6.36, 20.163], [-6.781, -3.967, 20.177], [-2.777, -1.56, 20.175], [-8.054, -11.17, 20.162], [-4.055, -8.764, 20.161], [-8.06, -6.366, 20.185], [-4.052, -3.962, 20.202], [-8.05, -1.562, 20.185], [-5.322, -11.169, 20.151], [-9.324, -8.761, 20.134], [-5.329, -6.364, 20.176], [-1.325, -3.96, 20.177], [-5.312, -1.566, 20.164]]}}], "notes_on_the_results": {"notes": ["in cells 1, 2 and 3 the two interfaces together are rich in the semiconductor's anions, as the search could choose among a face's endings and add atoms; a real contact with fewer to draw on could have another barrier", "the search could add or remove atoms at the chemical potentials given, as if from a reservoir, and the interface energy includes what that gained; had the two crystals been their only source, with pure elements left over, the same cells would give 1.98 J/m², or less if those elements reacted in turn"]}, "run_times": ["structure search with the learned potential PET-MAD, 3 runs (189 to 198 atoms): 1,124 to 1,142 s each on 16 vCPUs (AMD EPYC).", "r²SCAN relaxation in our DFT code, 3 runs (189 to 198 atoms): 713 to 715 s each on 16 vCPUs (Intel Xeon).", "r²SCAN single point in our DFT code (189 atoms): 1,061 s on 16 vCPUs (AMD EPYC).", "r²SCAN single point in our DFT code, 2 runs (189 to 198 atoms): 148 to 178 s each on 16 vCPUs (AMD EPYC)."]}